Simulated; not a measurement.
{"material": "Sn(100) on HfO₂(101) (tetragonal zirconia structure)", "family": "metal films on oxides and halides", "design": {"metal": "Sn(100)", "substrate": "t-HfO2(101)"}, "interface": "Sn(100) on HfO₂(101) (tetragonal zirconia structure)", "metal_structure": "β-tin", "model": "A clean film on a clean face, at 0 K. It is strained to a common cell with at least six of its atoms to a layer, and never to a smaller one or a multiple of that, even where the two lattices match, so it usually meets the face at many different sites. The work of adhesion is the work to part them, or twice the metal's surface energy if that is less. The contact angle follows from it by the Young–Dupré equation.", "method": "r²SCAN+rVV10 with PAW at 450 eV, in the DFT code. The learned potential PET-MAD searched for the face's reconstruction and the film's placing, and DFT relaxed the lowest that it found, with the ceramic's lower half held and the film's outer layers rigid. There is no dipole correction. Each material's crystal and surface energy, and an insulator's band edges, were calculated once beforehand, and aren't among this design's timed runs.", "check_against_measurements": {"summary": "The work of adhesion was compared with published wetting, mostly read at second hand (Harding 1970, Ogino 1973, Li 1992, Gladkikh 2015, and others). Nearly all is of liquid drops, whose works were divided by 0.78, the median ratio of the liquids' measured tensions to the calculated surface energies. On 46 pairs, changes were 0.73 J/m² off, against 0.84 for predicting none, but changes of substrate alone were no better than predicting none, and Fe, Co and Ni on silica came out about 1 J/m² too low. So the least change is supported only for a change of metal. A single contact angle, fitted to all pairs, does better, at 0.60. Pairs that reacted in the laboratory were left out, though some are allowed here, such as Ti on MgO. The angle was not scored, and the height and the barrier are unchecked. Three pairs that were found later, on Y₂O₃ and BaTiO₃, were missed by 0.4 to 0.6 J/m², and leave those figures nearly as they are. Only 16 of the listed crystals were compared, so the rest are unchecked, as are films of Sb, Bi and compounds.", "properties": {"work of adhesion": {"bar": "missed, with an error in a change of 0.73 J/m² where at most 0.45 was allowed, and 73% of signs right where 80% were needed", "least_change_taken_as_resolved": "0.8 J/m²"}}, "failed": {"a work of adhesion's change between two substrates": "an error in a change of 0.68 J/m², against a bar of 0.45 and 0.60 for predicting no change"}}, "work_of_adhesion_J_per_m2": 0.53, "work_to_part_J_per_m2": 0.53, "work_to_part_before_sides_relax_J_per_m2": 0.83, "work_to_part_by_PET_MAD_J_per_m2": 0.22, "contact_angle_degrees": 96, "metal_surface_energy_J_per_m2": 0.59, "ceramic_surface_energy_mean_of_both_faces_J_per_m2": 1.57, "first_layer_above_highest_ceramic_atom_angstrom": 2.35, "first_layer_to_nearest_ceramic_atom": {"Sn–O": {"least_angstrom": 2.22, "mean_angstrom": 2.96}, "Sn–Hf": {"least_angstrom": 3.17, "mean_angstrom": 3.67}}, "area_angstrom2": 112.1, "film_principal_strains": [0.0137, -0.0039], "angle_as_laid_between_film_shortest_in_plane_bond_and_face_shortest_repeat_degrees": 14.8, "k_mesh": [4, 2, 1], "electron_barrier_with_HSE06_edges_eV": 2.04, "ceramic_HSE06_gap_on_its_mesh_eV": 6.36, "barrier_range_over_the_middle_atoms_eV": 0.47, "barrier_definition": "The bulk's HSE06 conduction edge, lined up on the electrostatic potential at the slab's middle atoms, less the slab's r²SCAN+rVV10 Fermi level. The range is the span of those atoms' line-ups. That span is between single sites of a thin, relaxed slab, and isn't the mean's error. In 101 test designs the innermost atoms alone moved the mean by at most about 0.25 eV.", "bulk_HSE06_and_r2SCAN_edges_seconds_on_16_CPUs": 11, "structure_relaxed_by_PET_MAD": {"cell_angstrom": [[-6.285, 0.0, 0.0], [0.0, -17.843, 0.0], [0.0, 0.0, 30.094]], "elements": ["O", "O", "O", "O", "O", "O", "O", "O", "O", "O", "Hf", "Hf", "Hf", "Hf", "Hf", "Hf", "Hf", "Hf", "Hf", "Hf", "O", "O", "O", "O", "O", "O", "O", "O", "O", "O", "O", "O", "O", "O", "O", "O", "O", "O", "O", "O", "Hf", "Hf", "Hf", "Hf", "Hf", "Hf", "Hf", "Hf", "Hf", "Hf", "O", "O", "O", "O", "O", "O", "O", "O", "O", "O", "O", "O", "O", "O", "O", "O", "O", "O", "O", "O", "Hf", "Hf", "Hf", "Hf", "Hf", "Hf", "Hf", "Hf", "Hf", "Hf", "O", "O", "O", "O", "O", "O", "O", "O", "O", "O", "Sn", "Sn", "Sn", "Sn", "Sn", "Sn", "Sn", "Sn", "Sn", "Sn", "Sn", "Sn", "Sn", "Sn", "Sn", "Sn", "Sn", "Sn", "Sn", "Sn", "Sn", "Sn", "Sn", "Sn", "Sn", "Sn", "Sn", "Sn", "Sn", "Sn", "Sn", "Sn", "Sn", "Sn", "Sn", "Sn", "Sn", "Sn", "Sn", "Sn", "Sn", "Sn", "Sn", "Sn", "Sn", "Sn", "Sn", "Sn"], "positions_angstrom": [[-1.037, -12.677, 5.5], [-1.037, -9.108, 5.5], [-1.037, -5.54, 5.5], [-1.037, -1.971, 5.5], [-1.037, -16.245, 5.5], [-4.501, -14.319, 5.749], [-4.501, -10.75, 5.749], [-4.501, -7.182, 5.749], [-4.501, -3.613, 5.749], [-4.501, -0.045, 5.749], [-2.248, -14.212, 6.448], [-2.248, -10.643, 6.448], [-2.248, -7.074, 6.448], [-2.248, -3.506, 6.448], [-2.248, -17.78, 6.448], [-5.469, -12.555, 6.359], [-5.469, -8.986, 6.359], [-5.469, -5.418, 6.359], [-5.469, -1.849, 6.359], [-5.469, -16.124, 6.359], [-3.081, -12.484, 7.045], [-3.081, -8.916, 7.045], [-3.081, -5.347, 7.045], [-3.081, -1.778, 7.045], [-3.081, -16.053, 7.045], [-0.379, -14.399, 7.266], [-0.379, -10.83, 7.266], [-0.379, -7.262, 7.266], [-0.379, -3.693, 7.266], [-0.379, -0.125, 7.266], [-5.237, -12.607, 8.417], [-5.237, -9.038, 8.417], [-5.237, -5.47, 8.417], [-5.237, -1.901, 8.417], [-5.237, -16.176, 8.417], [-2.503, -14.274, 8.719], [-2.503, -10.706, 8.719], [-2.503, -7.137, 8.719], [-2.503, -3.569, 8.719], [-2.503, 0.0, 8.719], [-0.207, -14.274, 9.303], [-0.207, -10.706, 9.303], [-0.207, -7.137, 9.303], [-0.207, -3.569, 9.303], [-0.207, 0.0, 9.303], [-3.35, -12.49, 9.303], [-3.35, -8.922, 9.303], [-3.35, -5.353, 9.303], [-3.35, -1.784, 9.303], [-3.35, -16.059, 9.303], [-1.072, -12.516, 9.974], [-1.064, -8.92, 9.98], [-1.057, -5.347, 9.976], [-1.097, -1.797, 9.956], [-1.07, -16.093, 9.973], [-4.642, -14.355, 10.204], [-4.637, -10.811, 10.194], [-4.654, -7.258, 10.216], [-4.574, -3.706, 10.204], [-4.576, -0.038, 10.195], [-3.216, -12.555, 11.371], [-3.214, -9.043, 11.362], [-3.147, -5.588, 11.408], [-3.22, -1.842, 11.368], [-3.173, -15.997, 11.41], [-0.486, -14.329, 11.685], [-0.487, -10.736, 11.648], [-0.504, -7.133, 11.728], [-0.366, -3.533, 11.594], [-0.375, -17.896, 11.602], [-4.462, -14.3, 12.25], [-4.487, -10.751, 12.232], [-4.474, -7.198, 12.261], [-4.399, -3.584, 12.249], [-4.396, -0.033, 12.241], [-1.334, -12.536, 12.18], [-1.339, -8.933, 12.19], [-1.257, -5.241, 12.162], [-1.34, -1.789, 12.171], [-1.278, -16.181, 12.176], [-5.38, -12.523, 12.868], [-5.385, -8.982, 12.862], [-5.335, -5.357, 12.863], [-5.295, -1.809, 12.923], [-5.334, -16.113, 12.883], [-2.589, -14.147, 13.284], [-2.564, -10.802, 13.212], [-2.657, -7.511, 13.32], [-2.463, -3.639, 13.019], [-2.461, -0.04, 13.037], [-5.478, -13.754, 16.002], [-5.541, -7.828, 15.99], [-5.245, -19.713, 15.927], [-8.644, -13.858, 15.49], [-8.704, -7.75, 15.508], [-8.37, -19.725, 16.009], [-5.203, -16.728, 15.953], [-5.419, -10.792, 16.054], [-5.174, -4.856, 15.942], [-8.328, -16.781, 15.971], [-8.633, -10.803, 15.448], [-8.301, -4.827, 15.97], [-7.08, -16.731, 18.719], [-7.181, -10.795, 18.7], [-7.079, -4.859, 18.72], [-3.939, -16.738, 18.718], [-3.973, -10.793, 18.712], [-3.939, -4.852, 18.716], [-6.634, -13.776, 18.753], [-6.633, -7.812, 18.756], [-6.602, -19.717, 18.71], [-9.724, -13.755, 18.718], [-9.726, -7.831, 18.735], [-9.753, -19.716, 18.725], [-5.67, -13.767, 21.66], [-5.67, -7.819, 21.66], [-5.67, -19.714, 21.66], [-8.813, -13.767, 21.66], [-8.813, -7.819, 21.66], [-8.813, -19.714, 21.66], [-4.884, -16.741, 21.66], [-4.884, -10.793, 21.66], [-4.884, -4.845, 21.66], [-8.027, -16.741, 21.66], [-8.027, -10.793, 21.66], [-8.027, -4.845, 21.66], [-7.242, -16.741, 24.594], [-7.242, -10.793, 24.594], [-7.242, -4.845, 24.594], [-4.099, -16.741, 24.594], [-4.099, -10.793, 24.594], [-4.099, -4.845, 24.594], [-6.456, -13.767, 24.594], [-6.456, -7.819, 24.594], [-6.456, -19.715, 24.594], [-9.598, -13.767, 24.594], [-9.598, -7.819, 24.594], [-9.598, -19.715, 24.594]]}, "structure_relaxed_by_DFT": {"cell_angstrom": [[-6.285, 0.0, 0.0], [0.0, -17.843, 0.0], [0.0, 0.0, 30.094]], "elements": ["O", "O", "O", "O", "O", "O", "O", "O", "O", "O", "Hf", "Hf", "Hf", "Hf", "Hf", "Hf", "Hf", "Hf", "Hf", "Hf", "O", "O", "O", "O", "O", "O", "O", "O", "O", "O", "O", "O", "O", "O", "O", "O", "O", "O", "O", "O", "Hf", "Hf", "Hf", "Hf", "Hf", "Hf", "Hf", "Hf", "Hf", "Hf", "O", "O", "O", "O", "O", "O", "O", "O", "O", "O", "O", "O", "O", "O", "O", "O", "O", "O", "O", "O", "Hf", "Hf", "Hf", "Hf", "Hf", "Hf", "Hf", "Hf", "Hf", "Hf", "O", "O", "O", "O", "O", "O", "O", "O", "O", "O", "Sn", "Sn", "Sn", "Sn", "Sn", "Sn", "Sn", "Sn", "Sn", "Sn", "Sn", "Sn", "Sn", "Sn", "Sn", "Sn", "Sn", "Sn", "Sn", "Sn", "Sn", "Sn", "Sn", "Sn", "Sn", "Sn", "Sn", "Sn", "Sn", "Sn", "Sn", "Sn", "Sn", "Sn", "Sn", "Sn", "Sn", "Sn", "Sn", "Sn", "Sn", "Sn", "Sn", "Sn", "Sn", "Sn", "Sn", "Sn"], "positions_angstrom": [[-1.037, -12.677, 5.5], [-1.037, -9.108, 5.5], [-1.037, -5.54, 5.5], [-1.037, -1.971, 5.5], [-1.037, -16.245, 5.5], [-4.501, -14.319, 5.749], [-4.501, -10.75, 5.749], [-4.501, -7.182, 5.749], [-4.501, -3.613, 5.749], [-4.501, -0.045, 5.749], [-2.248, -14.212, 6.448], [-2.248, -10.643, 6.448], [-2.248, -7.074, 6.448], [-2.248, -3.506, 6.448], [-2.248, -17.78, 6.448], [-5.469, -12.555, 6.359], [-5.469, -8.986, 6.359], [-5.469, -5.418, 6.359], [-5.469, -1.849, 6.359], [-5.469, -16.124, 6.359], [-3.081, -12.484, 7.045], [-3.081, -8.916, 7.045], [-3.081, -5.347, 7.045], [-3.081, -1.778, 7.045], [-3.081, -16.053, 7.045], [-0.379, -14.399, 7.266], [-0.379, -10.83, 7.266], [-0.379, -7.262, 7.266], [-0.379, -3.693, 7.266], [-0.379, -0.125, 7.266], [-5.237, -12.607, 8.417], [-5.237, -9.038, 8.417], [-5.237, -5.47, 8.417], [-5.237, -1.901, 8.417], [-5.237, -16.176, 8.417], [-2.503, -14.274, 8.719], [-2.503, -10.706, 8.719], [-2.503, -7.137, 8.719], [-2.503, -3.569, 8.719], [-2.503, 0.0, 8.719], [-0.207, -14.274, 9.303], [-0.207, -10.706, 9.303], [-0.207, -7.137, 9.303], [-0.207, -3.569, 9.303], [-0.207, 0.0, 9.303], [-3.35, -12.49, 9.303], [-3.35, -8.922, 9.303], [-3.35, -5.353, 9.303], [-3.35, -1.784, 9.303], [-3.35, -16.059, 9.303], [-1.078, -12.518, 9.914], [-1.073, -8.919, 9.913], [-1.067, -5.346, 9.859], [-1.106, -1.798, 9.92], [-1.078, -16.092, 9.834], [-4.641, -14.346, 10.188], [-4.633, -10.8, 10.174], [-4.647, -7.25, 10.194], [-4.586, -3.715, 10.182], [-4.585, -0.017, 10.178], [-3.204, -12.541, 11.332], [-3.197, -9.039, 11.325], [-3.107, -5.595, 11.395], [-3.256, -1.846, 11.31], [-3.121, -15.972, 11.402], [-0.565, -14.352, 11.637], [-0.548, -10.734, 11.556], [-0.562, -7.12, 11.664], [-0.411, -3.551, 11.574], [-0.432, -17.882, 11.582], [-4.44, -14.299, 12.229], [-4.448, -10.753, 12.214], [-4.452, -7.2, 12.235], [-4.432, -3.579, 12.218], [-4.433, -0.043, 12.216], [-1.331, -12.534, 12.16], [-1.331, -8.93, 12.169], [-1.256, -5.239, 12.263], [-1.396, -1.796, 12.169], [-1.271, -16.19, 12.303], [-5.404, -12.512, 12.742], [-5.402, -8.994, 12.74], [-5.326, -5.378, 12.754], [-5.334, -1.811, 12.862], [-5.332, -16.095, 12.77], [-2.643, -14.057, 13.286], [-2.558, -10.801, 13.163], [-2.687, -7.566, 13.301], [-2.526, -3.562, 12.951], [-2.541, -0.124, 12.97], [-5.588, -13.824, 15.739], [-5.619, -7.781, 15.728], [-4.97, -19.72, 15.793], [-8.681, -13.842, 15.488], [-8.704, -7.756, 15.496], [-8.094, -19.722, 15.809], [-4.491, -16.698, 15.779], [-5.4, -10.803, 15.843], [-4.508, -4.911, 15.768], [-7.657, -16.72, 15.431], [-8.61, -10.8, 15.452], [-7.676, -4.884, 15.434], [-7.111, -16.736, 18.385], [-6.955, -10.806, 18.492], [-7.121, -4.874, 18.386], [-3.959, -16.74, 18.635], [-3.755, -10.809, 18.495], [-3.971, -4.88, 18.631], [-6.456, -13.787, 18.558], [-6.458, -7.824, 18.555], [-6.576, -19.727, 18.528], [-9.572, -13.79, 18.587], [-9.577, -7.829, 18.592], [-9.728, -19.733, 18.536], [-5.632, -13.784, 21.488], [-5.632, -7.836, 21.488], [-5.632, -19.732, 21.488], [-8.775, -13.784, 21.488], [-8.775, -7.836, 21.488], [-8.775, -19.732, 21.488], [-4.847, -16.758, 21.488], [-4.847, -10.81, 21.488], [-4.847, -4.863, 21.488], [-7.989, -16.758, 21.488], [-7.989, -10.81, 21.488], [-7.989, -4.863, 21.488], [-7.204, -16.758, 24.422], [-7.204, -10.81, 24.422], [-7.204, -4.863, 24.422], [-4.061, -16.758, 24.422], [-4.061, -10.81, 24.422], [-4.061, -4.863, 24.422], [-6.418, -13.784, 24.422], [-6.418, -7.837, 24.422], [-6.418, -19.732, 24.422], [-9.561, -13.784, 24.422], [-9.561, -7.837, 24.422], [-9.561, -19.732, 24.422]]}, "notes_on_the_results": {"warnings": ["The ceramic's highest atom, from which the height is taken, is one O that stands 0.21 Å higher than the top of the bare face. It needn't have risen alone."]}, "run_times": ["search of a film's placings with PET-MAD (138 atoms): 181 s on 16 vCPUs (AMD EPYC).", "r²SCAN+rVV10 relaxation of a slab, 5 runs (48 to 138 atoms): 42 to 2,462 s each on 16 vCPUs (AMD EPYC, Intel Xeon).", "r²SCAN+rVV10 levels of a slab (138 atoms): 104 s on 16 vCPUs (AMD EPYC)."]}